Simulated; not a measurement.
{"formula": "LiBa2Pb6", "space_group": "Fm-3m", "property": "orbital make-up of the electronic states", "method": {"name": "r²SCAN, with Löwdin's projections of the states", "program": "our DFT code", "known_error": "In our tests on 61 crystals, our DFT code and VASP agreed within 0.05 eV on a centre and 1 point on a share nine times in ten, but another choice of orbitals often changes a share by 10 to 60% of itself, and typically moves a centre by 0.1 eV, or by 0.3 for an early metal's d and 0.7 for a metal's p."}, "notes": ["Our DFT code projects the states on free atoms' orbitals, made orthogonal by Löwdin's method, and our own script averages over energy, so counts and shares are approximate.", "A shell's centre is the mean energy of the middle 80% of its filled states, over all its element's atoms, and its marks are the means around their 10% and 90% points. Its count includes its share of the bonds, so a formally empty shell has one too.", "Energies are from the Fermi level, and states are counted down to −17 eV. A shell may have gaps between its marks, so its centre is a mean and needn't be a level. Weight in a distant band can pull a mark far out, and the centre too.", "Densities of states are of both spins, and are converged to about 5%, except beside narrow peaks and in dips. Those at the Fermi level are averaged over about 0.1 eV, so beside a steep edge they take in its tail.", "The rest of the states lies in shells that aren't named, such as most elements' outer s, or in no orbital, as between the atoms. Most metals' empty p shells aren't projected on, so their neighbours' counts and shares take in part of that weight.", "The empty d shell of Ba is projected on for the shares, and not for the counts.", "The d shell of Ba is wide enough to take in part of the neighbours' states, so its weight at the Fermi level can be too high.", "These states are calculated without spin–orbit coupling, which would split Ba 5p and Pb 6p."], "structure": {"cell": {"a": 10.522}, "sites": [["Li", "4a", 0, 0, 0], ["Ba", "8c", 0.25, 0.25, 0.25], ["Pb", "24e", 0.2803, 0, 0]], "relaxed_in": "r²SCAN", "starting_structure": "a calculated one from the Alexandria database"}, "values": {"filled_shells": {"Ba 5p": {"electrons_per_atom": 5.9, "centre_eV": -14.14, "lower_mark_eV": -14.2, "upper_mark_eV": -13.8}, "Pb 6s": {"electrons_per_atom": 1.7, "centre_eV": -8.48, "lower_mark_eV": -10.5, "upper_mark_eV": -5.5}, "Pb 6p": {"electrons_per_atom": 2.8, "centre_eV": -2.13, "lower_mark_eV": -6.7, "upper_mark_eV": -0.6}}, "states_at_the_fermi_level_per_eV_per_atom": 0.3, "mean_states_per_eV_per_atom_in_ranges_from_the_fermi_level": {"−1.5 to 0 eV": 0.4, "−0.3 to 0 eV": 0.34, "0 to 0.3 eV": 0.37, "0 to 1.5 eV": 0.53}, "shares_at_the_fermi_level_percent": {"Pb 6p": 68, "Ba 5d": 23, "Pb 6s": 5, "the rest": 4}, "states_at_the_fermi_level_per_eV_per_atom_of_its_element": {"Ba 5d": 0.31, "Pb 6s": 0.022, "Pb 6p": 0.3}}, "ground_state": {"method": "r²SCAN", "program": "our DFT code", "energy_above_hull_meV_per_atom": 11, "magnetic_order": "none"}, "notes_on_the_results": {"notes": ["Within 1.5 eV of the Fermi level the density of states, per eV and atom and averaged over about 0.1 eV, is highest (0.66) at +0.95 eV. Within 1.5 eV of the Fermi level it is lowest (0.27) at −1.30 eV.", "The remaining notes are on the crystal's structure and ground state.", "Spin–orbit coupling takes the ground state's density of states at the Fermi level from 0.30 to 0.47 per eV per atom."]}, "run_times": {"this_property": ["Our DFT code, r²SCAN single point with density of states, 2 runs (9 atoms, 6×6×6 k-mesh, 11×11×11 k-mesh for the density of states): 46 to 73 s each on 4 vCPUs (Intel Xeon).", "Of these, the runs added for the analysis of the shells (methods run: r²SCAN) used 4.9 vCPU-minutes.", "Of these, the runs added for the analysis of the Fermi level (methods run: r²SCAN) used 3.1 vCPU-minutes.", "A calculation may also rest on runs that weren't added for it."]}}